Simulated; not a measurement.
{"title": "Co-reactant's ligand exchange, on amorphous HfO₂ with 6.7 OH per nm²: first HfCp(NMe₂)₃ binds at O–H and loses NMe₂ as HNMe₂; and in this step H₂O replaces the grafted group's NMe₂ with OH, releasing HNMe₂", "sort": "co-reactant's ligand exchange", "process": "Steps of this sort occur in a co-reactant's half-cycle of atomic layer deposition. These molecules and this surface are one of many combinations that were calculated for comparison, and need not be a working process.", "equation": "O–Hf(C₅H₅)(NMe₂)₂* + H₂O → O–Hf(C₅H₅)(NMe₂)(OH)* + HNMe₂", "notation": "A star marks what is bound to the surface. The atoms before a grafted atom count the surface's hydrogens that its ligands have taken, and it may be bonded to more. Cp is cyclopentadienyl and NMe₂ is dimethylamido.", "surface": "amorphous HfO₂ with 6.7 OH per nm², carrying the product of O–H* + HfCp(NMe₂)₃ → O–Hf(C₅H₅)(NMe₂)₂* + HNMe₂. Its Hf atom is bonded to one O and one OH of the face's own", "molecules": ["HfCp(NMe₂)₃, (cyclopentadienyl)tris(dimethylamido)hafnium", "H₂O, water", "HNMe₂, dimethylamine"], "series": [{"series": "on several surfaces: first HfCp(NMe₂)₃ binds at X–H and loses NMe₂ as HNMe₂; and in this step H₂O replaces the grafted group's NMe₂ with OH, releasing HNMe₂", "what_changes": "the surface", "here": "amorphous HfO₂ with 6.7 OH per nm²"}, {"series": "on amorphous HfO₂ with 6.7 OH per nm²: first M(C₅H₅)(NMe₂)₃ binds at O–H and loses NMe₂ as HNMe₂; and in this step H₂O replaces the grafted group's NMe₂ with OH, releasing HNMe₂", "what_changes": "the central atom M", "here": "Hf"}, {"series": "on amorphous HfO₂ with 6.7 OH per nm²: first a precursor of Hf binds at O–H and loses NMe₂ as HNMe₂; and in this step H₂O replaces the grafted group's NMe₂ with OH, releasing HNMe₂", "what_changes": "the rest of the precursor", "here": "HfCp(NMe₂)₃"}], "method": {"slab": "The slab was cut from a glass that the learned potential PET-MAD-S 1.6 quenched from the melt, and that r²SCAN+rVV10 relaxed to zero stress. Its lower part is held, and carries three split water molecules. That potential placed the water, and annealed the slab, and r²SCAN+rVV10 then chose among several forms. This is one patch of 1.2 nm² of one glass, whose sites differ from each other and from other patches'. For this record DFT relaxed all but the 49 held atoms of the slab's 133 (Hf₂₉C₉H₃₀N₂O₆₃), in a periodic cell of 11.05 by 10.82 Å at 92° (1.19 nm²) that is 30 Å high.", "dft": "Plane-wave PAW DFT in our DFT code, with a cutoff of 540 eV (around which the plane waves fade out), the Γ point alone, Gaussian smearing of 0.01 eV and a dipole correction. Each gas is one molecule in a box, at the same cutoff. Structures were converged on r²SCAN+rVV10's own forces, to 0.03 eV/Å unless a doubt says otherwise, by our optimiser, in which a learned potential only chooses the next point. Each energy is then a single point with a search for lower electronic states, magnetic ones included. The values in HSE06-D3(BJ), rev-vdW-DF2, RPBE and ωB97M-V are such single points on r²SCAN+rVV10's structures, and not those methods' own minima or saddles. RPBE has no dispersion term, so can put a state that dispersion binds, as it does a large adsorbed molecule, far too high.", "search": "Paths were searched with the potential PET-MAD (PET-MAD-S 1.6, learned from r²SCAN without spin), with D3(BJ) added. From 6 choices of reacting atoms it relaxed 200 poses with the bonds half made, tried to climb from 32 of them to saddles, and drove the bonds from 20 other starts, and found 16 paths, repeats included. The choices were of these sorts: at the grafted Hf, with the molecule's hydrogen going straight to the NMe₂; at the grafted Hf, with the molecule's proton passed on by an OH bonded to two Hf. A second learned potential made 166 further searches for saddles and relaxed 200 poses of the adsorbed gas. 6 of the lowest paths were then tried in DFT. The record gives one that runs downhill from the gas if there is one, and otherwise the lowest, preferring those without side reactions. Each saddle has a negative curvature in DFT, and was followed down on both sides. A lower path, or another reaction altogether, may exist. Any barrier between the gas and the path's start wasn't searched for in DFT.", "zero_point_terms": "They are harmonic, from the vibrations of 14 atoms at and around the reacting bonds, with all the others held. Each is for r²SCAN+rVV10's own states, and needn't suit a method whose value is between others.", "warnings": "The optimiser's points go through the program's interface for dynamics, which can warn of a trajectory's energy whenever the search jumps to an unrelated structure. A real change of electronic state at a given structure shows against its single point, and is then listed as a doubt."}, "known_errors": ["This sort of step missed our check against measurements. Against 4 measured apparent activation energies, of silanes with silica's OH and of water with Al–CH₃, with zero-point terms added, r²SCAN+rVV10 was off by 0.27 eV on average (31% of their mean size), and too low in 2. On the same structures the error was 0.26 eV (30%) in HSE06-D3(BJ), 0.28 eV (33%) in rev-vdW-DF2, 0.48 eV (56%) in RPBE. Of 5 differences over 0.3 eV between those cases, r²SCAN+rVV10 had the right sign in 3, and was off by 0.45 eV (55%) on average. One reference was measured in supercritical CO₂, and one is our slope through two measured rates. No barrier of a metal precursor, or on a nitride, was checked. As a rough test of energies, one molecule's ligand exchanges in r²SCAN+rVV10 released this share of a whole cycle's measured heat, which includes the film's condensation: 72% for Al₂O₃.", "In 97 random steps of this kind, searched with one potential, a second search with twice the tries found a path more than 0.1 eV lower, or one with no barrier, in 16, where barriers averaged 0.9 eV. Three slower ones hadn't ended, and neither search can find a mechanism that wasn't among its routes.", "On our structures, mostly of non-metals, VASP's single points repeated 133 of r²SCAN+rVV10's barriers to 0.008 eV on average (1% of their mean size), and 159 reaction energies to 0.012 eV (1%). A finer k-mesh moved such values by under 0.01 eV on average (under 1%), and by 0.17 eV at most.", "Energies are electronic ones, extrapolated to no smearing, with no zero-point, thermal or entropy terms and no spin–orbit coupling. They hold for this slab and coverage, and the slab's size wasn't varied for this case."], "doubts": ["Some of these results are doubtful; see the notes after them."], "reacting_bonds": {"site_and_mechanism": "at the grafted Hf, with the molecule's hydrogen going straight to the NMe₂", "bonds_to_form": ["H135–N126", "Hf105–O134"], "bonds_to_break": ["O134–H135"], "bonds_free_to_break_or_stay": ["Hf71–N126", "Hf105–N126"]}, "outcome": "One saddle was found on the path.", "values": [{"quantity": "barrier", "definition": "The energy of the saddle less that of the adsorbed complex. The path itself starts 0.72 eV above the latter, and no barrier between those two was calculated.", "eV": {"r²SCAN+rVV10": 0.72, "HSE06-D3(BJ)": 0.76, "rev-vdW-DF2": 0.67, "RPBE": 0.42, "ωB97M-V": 0.81}, "agreement": "The slab's 4 methods with dispersion span 0.14 eV, or 19% of r²SCAN+rVV10's value.", "zero_point_term_to_add_eV": {"r²SCAN+rVV10": -0.03}}, {"quantity": "saddle's energy from the gas", "definition": "The energy of the saddle less that of the reactants apart. It's negative where the saddle lies below the gas's level.", "eV": {"r²SCAN+rVV10": -0.17, "HSE06-D3(BJ)": -0.05, "rev-vdW-DF2": -0.09, "RPBE": 0.15, "ωB97M-V": -0.09}, "agreement": "The slab's 4 methods with dispersion agree on the sign, and span 0.12 eV, or 71% of r²SCAN+rVV10's value. RPBE, without dispersion, has the opposite sign to r²SCAN+rVV10.", "zero_point_term_to_add_eV": {"r²SCAN+rVV10": 0.06}}, {"quantity": "reverse barrier", "definition": "The energy of the saddle less that of the path's end.", "eV": {"r²SCAN+rVV10": 1.5, "HSE06-D3(BJ)": 1.51, "rev-vdW-DF2": 1.45, "RPBE": 1.47, "ωB97M-V": 1.57}, "agreement": "The slab's 4 methods with dispersion span 0.12 eV, or 8% of r²SCAN+rVV10's value.", "zero_point_term_to_add_eV": {"r²SCAN+rVV10": -0.09}}, {"quantity": "adsorption energy", "definition": "The energy of the adsorbed complex less that of the reactants apart. It's negative where the gas binds, before it reacts. Only places near the reacting sites were searched.", "eV": {"r²SCAN+rVV10": -0.89, "HSE06-D3(BJ)": -0.81, "rev-vdW-DF2": -0.76, "RPBE": -0.27, "ωB97M-V": -0.9}, "agreement": "The slab's 4 methods with dispersion agree on the sign, and span 0.14 eV, or 16% of r²SCAN+rVV10's value. RPBE, without dispersion, has the same sign as r²SCAN+rVV10.", "zero_point_term_to_add_eV": {"r²SCAN+rVV10": 0.1}}, {"quantity": "reaction energy", "definition": "The energy of the products apart less that of the reactants apart. It's negative where the step releases energy. The surface after was relaxed from this path's end, and may not be in its lowest form.", "eV": {"r²SCAN+rVV10": -0.93, "HSE06-D3(BJ)": -0.86, "rev-vdW-DF2": -0.93, "RPBE": -1.64, "ωB97M-V": -0.86}, "agreement": "The slab's 4 methods with dispersion agree on the sign, and span 0.07 eV, or 8% of r²SCAN+rVV10's value. RPBE, without dispersion, has the same sign as r²SCAN+rVV10.", "zero_point_term_to_add_eV": {"r²SCAN+rVV10": 0.08}}, {"quantity": "reaction energy before anything leaves", "definition": "The energy of the path's end less that of the reactants apart.", "eV": {"r²SCAN+rVV10": -1.67, "HSE06-D3(BJ)": -1.56, "rev-vdW-DF2": -1.54, "RPBE": -1.32, "ωB97M-V": -1.66}, "agreement": "The slab's 4 methods with dispersion agree on the sign, and span 0.13 eV, or 8% of r²SCAN+rVV10's value. RPBE, without dispersion, has the same sign as r²SCAN+rVV10.", "zero_point_term_to_add_eV": {"r²SCAN+rVV10": 0.16}}, {"quantity": "desorption energy of what leaves", "definition": "The energy of the products apart less that of the path's end. It includes the surface's relaxation afterwards, and no barrier to it was searched for.", "eV": {"r²SCAN+rVV10": 0.73, "HSE06-D3(BJ)": 0.7, "rev-vdW-DF2": 0.62, "RPBE": -0.32, "ωB97M-V": 0.8}, "agreement": "The slab's 4 methods with dispersion agree on the sign, and span 0.18 eV, or 25% of r²SCAN+rVV10's value. RPBE, without dispersion, has the opposite sign to r²SCAN+rVV10.", "zero_point_term_to_add_eV": {"r²SCAN+rVV10": -0.08}}], "rate_constants": {"about": "log₁₀ of rates in s⁻¹ over one saddle at one site, by harmonic transition-state theory. Each takes its method's energies, and r²SCAN+rVV10's quantum vibrations of the atoms that the zero-point terms cover, with those under 50 cm⁻¹ raised to that. The spread is that of the methods with dispersion. It isn't the whole error, since tunnelling, other paths, anharmonic motion and the other atoms' entropy are left out. None is given where a barrier is too low for the theory, or from a molecule that the method binds by under 3kT. They haven't been checked against measurements, and aren't rates of growth or etching.", "tables": [{"of": "From the gas over the saddle. It's for a free site and an ideal gas at 1 Torr, and holds while adsorbed molecules mostly desorb again. None is given where they would mostly fill the site.", "rates": [{"celsius": 100, "log10_per_second": {"r²SCAN+rVV10": null, "HSE06-D3(BJ)": 2.2, "rev-vdW-DF2": 2.8, "RPBE": -0.5, "ωB97M-V": null}}, {"celsius": 200, "log10_per_second": {"r²SCAN+rVV10": 3.5, "HSE06-D3(BJ)": 2.3, "rev-vdW-DF2": 2.7, "RPBE": 0.1, "ωB97M-V": 2.6}, "spread_in_decades": 1.2}, {"celsius": 300, "log10_per_second": {"r²SCAN+rVV10": 3.3, "HSE06-D3(BJ)": 2.3, "rev-vdW-DF2": 2.6, "RPBE": 0.5, "ωB97M-V": 2.6}, "spread_in_decades": 1.0}, {"celsius": 400, "log10_per_second": {"r²SCAN+rVV10": 3.2, "HSE06-D3(BJ)": 2.3, "rev-vdW-DF2": 2.6, "RPBE": 0.8, "ωB97M-V": 2.6}, "spread_in_decades": 0.9}]}, {"of": "From the adsorbed complex over the saddle. The molecule can desorb instead, so this doesn't rank gases by how readily they react.", "rates": [{"celsius": 100, "log10_per_second": {"r²SCAN+rVV10": 3.1, "HSE06-D3(BJ)": 2.6, "rev-vdW-DF2": 3.8, "RPBE": 7.2, "ωB97M-V": 1.9}, "spread_in_decades": 1.9}, {"celsius": 200, "log10_per_second": {"r²SCAN+rVV10": 5.1, "HSE06-D3(BJ)": 4.7, "rev-vdW-DF2": 5.7, "RPBE": 8.3, "ωB97M-V": 4.1}, "spread_in_decades": 1.6}, {"celsius": 300, "log10_per_second": {"r²SCAN+rVV10": 6.4, "HSE06-D3(BJ)": 6.1, "rev-vdW-DF2": 6.9, "RPBE": 9.1, "ωB97M-V": 5.6}, "spread_in_decades": 1.3}, {"celsius": 400, "log10_per_second": {"r²SCAN+rVV10": 7.3, "HSE06-D3(BJ)": 7.0, "rev-vdW-DF2": 7.7, "RPBE": null, "ωB97M-V": 6.6}, "spread_in_decades": 1.1}]}, {"of": "Backwards from the path's end over the saddle. The molecule can desorb instead, so this doesn't rank gases by how readily they react.", "rates": [{"celsius": 100, "log10_per_second": {"r²SCAN+rVV10": -6.5, "HSE06-D3(BJ)": -6.7, "rev-vdW-DF2": -5.9, "RPBE": null, "ωB97M-V": -7.5}, "spread_in_decades": 1.6}, {"celsius": 200, "log10_per_second": {"r²SCAN+rVV10": -2.5, "HSE06-D3(BJ)": -2.6, "rev-vdW-DF2": -2.0, "RPBE": null, "ωB97M-V": -3.3}, "spread_in_decades": 1.3}, {"celsius": 300, "log10_per_second": {"r²SCAN+rVV10": 0.2, "HSE06-D3(BJ)": 0.1, "rev-vdW-DF2": 0.6, "RPBE": null, "ωB97M-V": -0.5}, "spread_in_decades": 1.1}, {"celsius": 400, "log10_per_second": {"r²SCAN+rVV10": 2.1, "HSE06-D3(BJ)": 1.9, "rev-vdW-DF2": 2.4, "RPBE": null, "ωB97M-V": 1.5}, "spread_in_decades": 0.9}]}]}, "notes": ["A separate search over sites and conformers found no product of this equation alone that lies more than 0.05 eV below this path's."], "states": {"about": "All of these are r²SCAN+rVV10's, unless a key names another method. An atom's number is its place in the cell, and a bonded neighbour is any atom within about 1.3 times the sum of the covalent radii, which at a saddle can be a mere contact. Energies count from the surface before the step, with any arriving gas far away. An imaginary wavenumber is from DFT's curvature along a direction that the optimiser's model gave, so its size is a lower limit. Stiff vibrations are the harmonic ones above 1300 cm⁻¹, of the atoms around the reacting bonds alone. A slab's gap and edges are those of the whole thin slab at its k-points, surface states and underside included, so they aren't the material's own. Where a molecule has no bound empty level, its LUMO is a state of its box. The dipole is the whole cell's, and is positive where its positive end is on top.", "in_order": [{"state": "the surface before the step", "is": "a minimum", "lengths_Å": {"Hf71–N126": 2.33, "Hf105–N126": 2.24}, "bonded_neighbours_Å": {"Hf71": "O80 2.07, O70 2.12, O56 2.13, O100 2.17, O67 2.20, O61 2.29, N126 2.33", "Hf105": "O103 1.91, O100 2.41, N117 2.08, N126 2.24, C109 2.56, C110 2.57, C108 2.57, C106 2.59, C107 2.61, C125 2.83", "N126": "C127 1.46, C125 1.47, Hf105 2.24, Hf71 2.33"}, "bader_charges_e": {"Hf71": 2.73, "Hf105": 2.47, "N126": -1.25}, "gap_eV": {"r²SCAN+rVV10": 3.25, "HSE06-D3(BJ)": 4.16}, "band_edges_from_the_vacuum_eV": {"r²SCAN+rVV10": {"highest_filled": -4.65, "lowest_empty": -1.39}, "HSE06-D3(BJ)": {"highest_filled": -5.2, "lowest_empty": -1.05}}, "dipole_e_Å": 0.46}, {"state": "the arriving gas", "is": "a molecule of H₂O", "lengths_Å": {"O134–H135": 0.96}, "stiff_vibrations_per_cm": [1642, 3811, 3913], "bonded_neighbours_Å": {"O134": "H135 0.96, H136 0.96", "H135": "O134 0.96"}, "bader_charges_e": {"O134": -1.13, "H135": 0.57}, "homo_lumo_gap_eV": {"r²SCAN+rVV10": 7.22, "HSE06-D3(BJ)": 7.97}}, {"state": "the adsorbed complex", "is": "a minimum off the path, the lowest that was found with the gas whole, which may lie at another site", "energy_eV": -0.89, "lengths_Å": {"O134–H135": 0.97, "O134–Hf73": 2.4, "H135–Hf73": 2.8}, "bonded_neighbours_Å": {"Hf73": "O59 1.99, O63 2.07, O76 2.08, O77 2.10, O66 2.21, O67 2.26, O134 2.40", "O134": "H136 0.97, H135 0.97, Hf73 2.40", "H135": "O134 0.97"}, "bader_charges_e": {"Hf73": 2.7, "O134": -1.19, "H135": 0.61, "sum over the atoms from the gas": 0.03}, "gap_eV": {"r²SCAN+rVV10": 3.13, "HSE06-D3(BJ)": 3.93}, "dipole_e_Å": 0.47, "other_bonds_since_the_reactants": "Hf73–O134 formed"}, {"state": "the path's start", "is": "a minimum", "energy_eV": -0.17, "lengths_Å": {"H135–N126": 2.34, "Hf105–O134": 2.96, "O134–H135": 0.97, "Hf71–N126": 3.6, "Hf105–N126": 2.14}, "other_bonds_since_the_reactants": "Hf71–O134 formed"}, {"state": "the saddle", "is": "a saddle", "energy_eV": -0.17, "lengths_Å": {"H135–N126": 2.14, "Hf105–O134": 2.95, "O134–H135": 0.97, "Hf71–N126": 3.66, "Hf105–N126": 2.15}, "angles_deg": {"O134–H135–N126": 121, "Hf71–N126–H135": 49, "Hf105–N126–H135": 88, "H135–O134–Hf105": 82, "N126–Hf105–O134": 63}, "imaginary_wavenumber_per_cm": 87, "bonded_neighbours_Å": {"Hf71": "O56 2.05, O80 2.06, O70 2.10, O100 2.13, O67 2.16, O61 2.35, O134 2.36", "Hf105": "O103 2.01, O100 2.35, N117 2.06, N126 2.15, C108 2.51, C109 2.54, C107 2.56, C110 2.60, C106 2.62", "N126": "C125 1.45, C127 1.45, Hf105 2.15", "O134": "H135 0.97, H136 0.98, Hf71 2.36", "H135": "O134 0.97"}, "bader_charges_e": {"Hf71": 2.73, "Hf105": 2.5, "N126": -1.24, "O134": -1.24, "H135": 0.62}, "gap_eV": {"r²SCAN+rVV10": 2.92, "HSE06-D3(BJ)": 3.81}, "dipole_e_Å": 0.29}, {"state": "the path's end", "is": "a minimum", "energy_eV": -1.67, "lengths_Å": {"H135–N126": 1.02, "Hf105–O134": 2.15, "O134–H135": 2.18, "Hf71–N126": 3.74, "Hf105–N126": 2.6}, "bonded_neighbours_Å": {"Hf71": "O80 2.08, O56 2.09, O70 2.10, O134 2.16, O100 2.18, O67 2.22, O61 2.24", "Hf105": "O103 1.97, O134 2.15, O100 2.32, N117 2.09, N126 2.60, C109 2.56, C108 2.58, C110 2.58, C106 2.61, C107 2.61", "N126": "H135 1.02, C125 1.47, C127 1.47, Hf105 2.60", "O134": "H136 0.96, Hf105 2.15, Hf71 2.16", "H135": "N126 1.02"}, "bader_charges_e": {"Hf71": 2.75, "Hf105": 2.53, "N126": -1.08, "O134": -1.27, "H135": 0.38}, "gap_eV": {"r²SCAN+rVV10": 3.2, "HSE06-D3(BJ)": 4.06}, "dipole_e_Å": 0.47, "other_bonds_since_the_reactants": "Hf71–O134 formed, and Hf105–C125 parted"}, {"state": "the surface after the step", "is": "a minimum", "lengths_Å": {"Hf105–O134": 2.09}, "stiff_vibrations_per_cm": [3865], "bonded_neighbours_Å": {"Hf71": "O80 2.08, O56 2.09, O70 2.13, O134 2.17, O67 2.18, O100 2.19, O61 2.28", "Hf105": "O103 1.93, O134 2.09, O100 2.37, N117 2.08, C109 2.52, C108 2.53, C110 2.54, C106 2.55, C107 2.56", "O134": "H136 0.96, Hf105 2.09, Hf71 2.17"}, "bader_charges_e": {"Hf71": 2.76, "Hf105": 2.5, "O134": -1.28}, "gap_eV": {"r²SCAN+rVV10": 3.32, "HSE06-D3(BJ)": 4.19}, "band_edges_from_the_vacuum_eV": {"r²SCAN+rVV10": {"highest_filled": -4.72, "lowest_empty": -1.4}, "HSE06-D3(BJ)": {"highest_filled": -5.3, "lowest_empty": -1.11}}, "dipole_e_Å": 0.46, "other_bonds_since_the_reactants": "Hf71–O134 formed"}, {"state": "the leaving gas", "is": "a molecule of C₂H₇N", "lengths_Å": {"H135–N126": 1.01}, "bonded_neighbours_Å": {"N126": "H135 1.01, C125 1.45, C127 1.45", "H135": "N126 1.01"}, "bader_charges_e": {"N126": -1.03, "H135": 0.34}, "homo_lumo_gap_eV": {"r²SCAN+rVV10": 5.15, "HSE06-D3(BJ)": 5.6}}]}, "structures": {"about": "Positions in Å of the reacting groups and the atoms that hold them, with the vacuum along +z. The slab is periodic in its plane, so two bonded atoms may be printed a cell apart. The minima and saddles are r²SCAN+rVV10's.", "the path's start": "O56 6.82 6.87 13.51; O61 8.30 4.66 14.84; O67 7.92 8.78 14.89; O70 5.76 5.49 15.71; Hf71 7.42 6.76 15.47; O80 9.47 6.86 15.60; O100 6.30 7.81 16.95; Hf105 6.38 7.08 19.17; C125 8.86 8.91 18.35; N126 8.42 7.61 18.82; C127 9.60 6.86 19.20; H128 9.66 8.82 17.58; H129 8.05 9.48 17.91; H130 9.31 9.52 19.15; H131 9.33 5.87 19.58; H132 10.18 7.36 19.99; H133 10.30 6.74 18.35; O134 7.85 5.32 17.30; H135 8.69 5.57 17.70; H136 8.01 4.58 16.69", "the saddle": "O56 6.82 6.87 13.50; O61 8.30 4.66 14.84; O67 7.92 8.78 14.89; O70 5.75 5.50 15.71; Hf71 7.42 6.75 15.46; O80 9.47 6.86 15.60; O100 6.34 7.80 16.97; Hf105 6.37 7.07 19.20; C125 8.89 8.84 18.37; N126 8.44 7.56 18.88; C127 9.60 6.85 19.38; H128 9.72 8.73 17.65; H129 8.08 9.37 17.87; H130 9.28 9.50 19.17; H131 9.33 5.86 19.75; H132 10.10 7.38 20.21; H133 10.37 6.74 18.59; O134 7.85 5.36 17.31; H135 8.62 5.75 17.76; H136 8.14 4.61 16.75", "the path's end": "O56 6.79 6.85 13.48; O61 8.28 4.71 14.82; O67 7.94 8.76 14.88; O70 5.72 5.47 15.69; Hf71 7.43 6.68 15.47; O80 9.50 6.87 15.59; O100 6.30 7.85 16.92; Hf105 6.52 6.78 18.96; C125 9.01 9.46 18.73; N126 8.79 8.01 18.68; C127 9.86 7.32 19.42; H128 10.01 9.73 18.38; H129 8.27 9.97 18.12; H130 8.90 9.81 19.76; H131 9.76 6.25 19.28; H132 9.77 7.54 20.49; H133 10.85 7.65 19.08; O134 7.75 5.89 17.44; H135 8.91 7.71 17.72; H136 8.22 5.05 17.54"}, "notes_on_the_results": {"doubts": ["The path's start lies 0.72 eV above the adsorbed complex. No path up to it was converged, so a higher saddle may lie there. Or a much easier way may start from that complex.", "In the adsorbed complex, from which the barrier counts, the gas is bonded to Hf73 and not to the reacting site. It binds there by 0.89 eV in r²SCAN+rVV10, so much of that value may be its release, and not the reaction's own barrier."]}, "run_times": ["search for the lowest product with the learned potential PET-MAD and D3(BJ), 2 runs (136 to 143 atoms): 423 to 782 s each on 16 vCPUs (Intel Xeon).", "first guesses at the step's saddles with the learned potential PET-MAD and D3(BJ), 2 runs (136 to 143 atoms): 703 to 718 s each on 16 vCPUs (AMD EPYC, Intel Xeon).", "relaxations with a learned potential, and not DFT, 3 runs (126 to 136 atoms): 40 to 69 s each on one shared H100.", "checks of the proposed structures with the learned potential PET-MAD and D3(BJ), 3 runs (136 to 143 atoms): 92 to 470 s each on 8 vCPUs (AMD EPYC).", "r²SCAN+rVV10 relaxation in our DFT code, with the learned potential PET-MAD choosing the steps, 17 runs (105 to 136 atoms): 46 to 364 s each on 16 vCPUs (AMD EPYC, Intel Xeon).", "r²SCAN+rVV10 single point in our DFT code, with a search for lower electronic states, 20 runs (105 to 136 atoms): 98 to 615 s each on 16 vCPUs (AMD EPYC, Intel Xeon).", "r²SCAN+rVV10 relaxation of a molecule in our DFT code, with the learned potential PET-MAD choosing the steps (38 atoms): 103 s on 16 vCPUs (AMD EPYC).", "r²SCAN+rVV10 single point of a molecule in our DFT code, with a search for lower electronic states (38 atoms): 48 s on 16 vCPUs (AMD EPYC).", "search for the step's paths with the learned potential PET-MAD and D3(BJ) (136 atoms): 8,099 s on 16 vCPUs (AMD EPYC).", "searches for saddles and their ends with a learned potential, and not DFT, 3 runs (136 atoms): 49 to 646 s each on one shared H100.", "turning groups about their bonds, with no energies: 3 s on 4 vCPUs (AMD EPYC).", "r²SCAN+rVV10 relaxation of a molecule in our DFT code, with the learned potential PET-MAD choosing the steps, 3 runs (3 to 10 atoms): 12 to 49 s each on 8 vCPUs (AMD EPYC, Intel Xeon).", "r²SCAN+rVV10 single point of a molecule in our DFT code, with a search for lower electronic states, 3 runs (3 to 10 atoms): 15 to 63 s each on 8 vCPUs (AMD EPYC, Intel Xeon).", "r²SCAN+rVV10 search for saddles and their ends in our DFT code, with the learned potential PET-MAD choosing the steps (136 atoms): 10,611 s on 16 vCPUs (AMD EPYC).", "rev-vdW-DF2 single point of a molecule in our DFT code, with a search for lower electronic states, 2 runs (3 to 10 atoms): 11 to 27 s each on 8 vCPUs (AMD EPYC, Intel Xeon).", "RPBE single point of a molecule in our DFT code, with a search for lower electronic states, 2 runs (3 to 10 atoms): 6 to 14 s each on 8 vCPUs (AMD EPYC, Intel Xeon).", "HSE06-D3(BJ) single point of a molecule in our DFT code, with a search for lower electronic states, 2 runs (3 to 10 atoms): 12 to 33 s each on 8 vCPUs (AMD EPYC, Intel Xeon).", "ωB97M-V single point of a molecule in our DFT code, with a search for lower electronic states, 2 runs (3 to 10 atoms): 34 to 100 s each on 8 vCPUs (AMD EPYC, Intel Xeon).", "rev-vdW-DF2 single point in our DFT code, with a search for lower electronic states (133 atoms): 304 s on 16 vCPUs (Intel Xeon).", "RPBE single point in our DFT code, with a search for lower electronic states (133 atoms): 135 s on 16 vCPUs (Intel Xeon).", "HSE06-D3(BJ) single point in our DFT code, with a search for lower electronic states (133 atoms): 24 s on one H100.", "ωB97M-V single point in our DFT code, with a search for lower electronic states (133 atoms): 45 s on one H100.", "rev-vdW-DF2 single points on 4 structures in our DFT code, with a search for lower electronic states (136 atoms): 686 s on 16 vCPUs (Intel Xeon).", "RPBE single points on 4 structures in our DFT code, with a search for lower electronic states (136 atoms): 323 s on 16 vCPUs (AMD EPYC 9755).", "HSE06-D3(BJ) single points on 4 structures in our DFT code, with a search for lower electronic states (136 atoms): 98 s on one H100.", "ωB97M-V single points on 4 structures in our DFT code, with a search for lower electronic states (136 atoms): 194 s on one H100.", "r²SCAN+rVV10 force constants by finite differences in our DFT code, 5 runs (126 to 136 atoms): 543 to 1,954 s each on 16 vCPUs (Intel Xeon, Intel Xeon 6975P-C).", "r²SCAN+rVV10 force constants by finite differences in our DFT code, 2 runs (3 to 10 atoms): 35 to 287 s each on 8 vCPUs (AMD EPYC, AMD EPYC 9755)."]}